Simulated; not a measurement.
{"conductor": "Pt2Si (space group I4/mmm)", "space_group": "I4/mmm (139)", "shape": "a free-standing (112) film", "atoms_in_the_bare_cut's_repeat": "Pt12Si6", "nominal_thickness_nm_at_r²SCAN's_lattice": 1.22, "series": ["The (112) films of Pt2Si (space group I4/mmm)", "Conductors' bare films of about 1.15 nm in thickness"], "about": "The ballistic conductance counts the channels that are open along the current, with the atoms at rest. It's the most that this perfect periodic structure could pass, with ideal contacts, and isn't a resistivity: a real line conducts far less once it's longer than a mean free path, and roughness can scatter its surface's states most.", "method": "Plane-wave PAW DFT in VASP, in r²SCAN, PBEsol, RPBE and PBEsol+SOC, at 450 eV, with the datasets Si and Pt, about 15 Å of vacuum and no dipole correction. The structure is r²SCAN's, and in PBEsol and RPBE it's scaled evenly to that method's own bulk volume, without being relaxed again. PBEsol+SOC adds spin–orbit coupling to PBEsol's converged potential, without further self-consistency. The self-consistent run, which gives the work function, has a Gaussian smearing of 0.06 eV, and k-points that span 60 Å or more. In its fixed potential we took the bands and their slopes at 99 k-points in r²SCAN. Our own script then continued each level linearly across its cell of that mesh, found the chemical potential at 300 K, and averaged the number of open channels over the electrons' energies. The bulk's values are calculated likewise, along the same direction. The nominal thickness is that of a layer that holds the conductor's atoms at the bulk's mean volume for an atom. The excess energy is at 0 K, over as much of the bulk crystal as its atoms make. 1 fΩ m² is 10⁻¹⁵ Ω m², and one quantum is 77.5 µS.", "structure_found_by": "It's a flat cut through the crystal. It keeps r²SCAN's bulk lattice along its plane, in the shortest repeat. PBEsol relaxed all its atoms, both as cut and from a shaken start with no symmetry. The shaken one ended no lower, to within 7 meV, so r²SCAN then relaxed the other. Longer repeats and other packings weren't searched, so it needn't be the lowest form, and a real film might reconstruct or break up. r²SCAN's relaxation has 0.1 eV of smearing, and k-points that span 40 Å or more. With those it also tried a start with parallel moments and one with mixed signs. No moment of 0.1 μB stayed that lowers the cell by 3 meV, so the final runs start with no spin.", "tests": "Our sums gave free electrons' exact conductance within 1% in one, two and three dimensions, but they can miscount at a node or a small gap, usually upwards, unless the mesh there is very fine. Several metals' bulk conductances are within about 1% of those that a second code, our DFT code, gave by another method, and CoSi's and CuAl2's within 3%. A finer mesh moved most tested bulks' by at most about 1%. In seven films, of Cu, Ru, Mo, NiAl, MoP, CoSi and NbAs, a cutoff of 600 eV, 5 Å more vacuum, denser k-points or a finer mesh for the bands moved r²SCAN's conductance by at most 1.1%, its excess energy by 0.4% and its work function by 0.03 eV (0.7%). ", "lab_check": "The conductance hasn't been checked against measurements. The work functions missed our check, on 24 clean faces of ten elements, in films of 1.5 nm or more, against Derry, Kern and Worth's recommended values (as arXiv:1902.07811 quotes them). On average r²SCAN's were 0.28 eV (5.9%) off, PBEsol's 0.20 eV (4.2%) and RPBE's 0.41 eV (8.7%), mostly too low, where our mark was 5%. Their changes between faces were 38 to 43% off, against a mark of 35%, though about 89% had the right sign.", "results": {"r²SCAN": {"ballistic_conductance_along": {"[11-1]": {"in_quanta_of_2e2_over_h_per_nm_of_width": 8.21, "per_area_of_the_cross_section_per_fOhm_m2": 0.52, "the_bulk's_per_fOhm_m2": 0.804, "over_the_bulk's": 0.647, "quanta_with_the_chemical_potential_shifted_by_eV": {"-0.2": 9.18, "-0.1": 8.79, "+0.1": 7.91, "+0.2": 9.92}, "conductivity_over_the_bulk's_if_all_states_had_one_lifetime": 0.524}, "[1-10]": {"in_quanta_of_2e2_over_h_per_nm_of_width": 6.42, "per_area_of_the_cross_section_per_fOhm_m2": 0.407, "the_bulk's_per_fOhm_m2": 0.539, "over_the_bulk's": 0.754, "quanta_with_the_chemical_potential_shifted_by_eV": {"-0.2": 7.02, "-0.1": 7.07, "+0.1": 6.06, "+0.2": 6.56}, "conductivity_over_the_bulk's_if_all_states_had_one_lifetime": 0.471}}, "density_of_states_at_the_chemical_potential_per_eV_and_atom_of_the_conductor": 0.264, "the_bulk's_density_of_states": 0.236, "work_function_eV": 5.29, "excess_energy_eV_per_atom": 0.238, "excess_energy_per_nominal_surface_J_m2": 1.51}, "PBEsol": {"lengths_scaled_by": 0.9962, "ballistic_conductance_along": {"[11-1]": {"in_quanta_of_2e2_over_h_per_nm_of_width": 8.61, "per_area_of_the_cross_section_per_fOhm_m2": 0.548, "the_bulk's_per_fOhm_m2": 0.813, "over_the_bulk's": 0.674, "quanta_with_the_chemical_potential_shifted_by_eV": {"-0.2": 9.34, "-0.1": 9.08, "+0.1": 8.23, "+0.2": 10.2}, "conductivity_over_the_bulk's_if_all_states_had_one_lifetime": 0.541}, "[1-10]": {"in_quanta_of_2e2_over_h_per_nm_of_width": 6.63, "per_area_of_the_cross_section_per_fOhm_m2": 0.422, "the_bulk's_per_fOhm_m2": 0.541, "over_the_bulk's": 0.779, "quanta_with_the_chemical_potential_shifted_by_eV": {"-0.2": 7.24, "-0.1": 7.19, "+0.1": 6.12, "+0.2": 6.58}, "conductivity_over_the_bulk's_if_all_states_had_one_lifetime": 0.468}}, "density_of_states_at_the_chemical_potential_per_eV_and_atom_of_the_conductor": 0.285, "the_bulk's_density_of_states": 0.248, "work_function_eV": 5.33, "excess_energy_eV_per_atom": 0.256, "excess_energy_per_nominal_surface_J_m2": 1.63}, "RPBE": {"lengths_scaled_by": 1.0118, "ballistic_conductance_along": {"[11-1]": {"in_quanta_of_2e2_over_h_per_nm_of_width": 8.09, "per_area_of_the_cross_section_per_fOhm_m2": 0.507, "the_bulk's_per_fOhm_m2": 0.784, "over_the_bulk's": 0.646, "quanta_with_the_chemical_potential_shifted_by_eV": {"-0.2": 9.16, "-0.1": 8.77, "+0.1": 8.38, "+0.2": 10.6}, "conductivity_over_the_bulk's_if_all_states_had_one_lifetime": 0.534}, "[1-10]": {"in_quanta_of_2e2_over_h_per_nm_of_width": 6.4, "per_area_of_the_cross_section_per_fOhm_m2": 0.401, "the_bulk's_per_fOhm_m2": 0.533, "over_the_bulk's": 0.753, "quanta_with_the_chemical_potential_shifted_by_eV": {"-0.2": 7.18, "-0.1": 6.99, "+0.1": 6.16, "+0.2": 6.55}, "conductivity_over_the_bulk's_if_all_states_had_one_lifetime": 0.474}}, "density_of_states_at_the_chemical_potential_per_eV_and_atom_of_the_conductor": 0.284, "the_bulk's_density_of_states": 0.258, "work_function_eV": 5.07, "excess_energy_eV_per_atom": 0.187, "excess_energy_per_nominal_surface_J_m2": 1.15}, "PBEsol+SOC": {"lengths_scaled_by": 0.9962, "ballistic_conductance_along": {"[11-1]": {"in_quanta_of_2e2_over_h_per_nm_of_width": 7.69, "per_area_of_the_cross_section_per_fOhm_m2": 0.489, "the_bulk's_per_fOhm_m2": 0.757, "over_the_bulk's": 0.646, "quanta_with_the_chemical_potential_shifted_by_eV": {"-0.2": 7.8, "-0.1": 7.77, "+0.1": 7.36, "+0.2": 8.85}, "conductivity_over_the_bulk's_if_all_states_had_one_lifetime": 0.476}, "[1-10]": {"in_quanta_of_2e2_over_h_per_nm_of_width": 5.82, "per_area_of_the_cross_section_per_fOhm_m2": 0.37, "the_bulk's_per_fOhm_m2": 0.515, "over_the_bulk's": 0.719, "quanta_with_the_chemical_potential_shifted_by_eV": {"-0.2": 6.62, "-0.1": 7.03, "+0.1": 5.03, "+0.2": 5.88}, "conductivity_over_the_bulk's_if_all_states_had_one_lifetime": 0.36}}, "density_of_states_at_the_chemical_potential_per_eV_and_atom_of_the_conductor": 0.308, "the_bulk's_density_of_states": 0.263}}, "agreement_on_the_conductance_per_area": {"[11-1]": {"range_across_methods_as_percent_of_their_mean": 11, "it_is": "below the bulk's in every method"}, "[1-10]": {"range_across_methods_as_percent_of_their_mean": 13, "it_is": "below the bulk's in every method"}}, "inside_the_film": {"about": "In r²SCAN. The shares of the conductance along [11-1] weigh each state by its projections on the atoms' spheres, which favour d orbitals.", "layers": 6, "spacings_of_the_top_layers_in_the_bulk_and_here_A": [[2.037, 1.975], [2.037, 2.01], [2.037, 2.022]], "percent_of_the_conductance_by_layer_from_the_top": [["Pt2Si", 20.2], ["Pt2Si", 14.9], ["Pt2Si", 14.8], ["Pt2Si", 14.8], ["Pt2Si", 14.9], ["Pt2Si", 20.2]]}, "structure_in_r²SCAN": {"repeat_A": [[4.0832, 0.0, 0.0], [0.0, 5.5815, 0.0]], "currents'_directions": {"[11-1]": [1.0, 0.0, 0.0], "[1-10]": [0.0, 1.0, 0.0]}, "atoms_A": [["Pt", 0.336, 4.135, 7.643], ["Pt", 0.336, 1.447, 7.643], ["Si", 2.377, 2.791, 7.527], ["Pt", 2.377, 1.384, 9.597], ["Pt", 2.377, 4.198, 9.597], ["Si", 0.336, 0.0, 9.542], ["Pt", 0.336, 4.188, 11.597], ["Pt", 0.336, 1.393, 11.597], ["Si", 2.377, 2.791, 11.573], ["Pt", 2.377, 1.397, 13.603], ["Pt", 2.377, 4.184, 13.603], ["Si", 0.336, 0.0, 13.627], ["Pt", 0.335, 4.175, 15.603], ["Pt", 0.335, 1.407, 15.603], ["Si", 2.377, 2.791, 15.658], ["Pt", 2.377, 1.344, 17.557], ["Pt", 2.377, 4.237, 17.557], ["Si", 0.335, 0.0, 17.673]]}, "run_times": ["r²SCAN relaxation of a bulk crystal, in VASP, 2 runs (3 atoms): 96 to 104 s each on 16 vCPUs (AMD EPYC, Intel Xeon).", "r²SCAN bands of a bulk crystal, in VASP (3 atoms): 668 s on 32 vCPUs (AMD EPYC).", "PBEsol relaxation of a bulk crystal, in VASP, 2 runs (3 atoms): 15 to 35 s each on 16 vCPUs (AMD EPYC).", "PBEsol bands of a bulk crystal, in VASP (3 atoms): 210 s on 32 vCPUs (AMD EPYC).", "RPBE relaxation of a bulk crystal, in VASP, 2 runs (3 atoms): 19 to 112 s each on 16 vCPUs (AMD EPYC, Intel Xeon).", "RPBE bands of a bulk crystal, in VASP (3 atoms): 232 s on 32 vCPUs (Intel Xeon).", "PBEsol bands with spin–orbit coupling of a bulk crystal, in VASP (3 atoms): 2,504 s on 32 vCPUs (AMD EPYC).", "PBEsol relaxation of a film, in VASP, 2 runs (18 atoms): 1,046 to 2,833 s each on 16 vCPUs (AMD EPYC, Intel Xeon).", "r²SCAN relaxation of a film, in VASP (18 atoms): 776 s on 16 vCPUs (Intel Xeon).", "r²SCAN single point of a film, in VASP, 2 runs (18 atoms): 1,411 to 1,493 s each on 16 vCPUs (AMD EPYC, Intel Xeon).", "r²SCAN bands of a film, in VASP (18 atoms): 1,842 s on 16 vCPUs (Intel Xeon).", "r²SCAN single point of a bulk crystal, in VASP (3 atoms): 472 s on 16 vCPUs (AMD EPYC).", "PBEsol bands of a film, in VASP (18 atoms): 1,070 s on 16 vCPUs (Intel Xeon).", "PBEsol single point of a bulk crystal, in VASP (3 atoms): 155 s on 16 vCPUs (AMD EPYC).", "RPBE bands of a film, in VASP (18 atoms): 997 s on 16 vCPUs (AMD EPYC).", "RPBE single point of a bulk crystal, in VASP (3 atoms): 181 s on 16 vCPUs (AMD EPYC).", "PBEsol bands with spin–orbit coupling of a film, in VASP (18 atoms): 6,293 s on 16 vCPUs (Intel Xeon)."]}